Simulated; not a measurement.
{"step": "TiF4* → TiF3* + F*", "covered_by": "Ti*, 24 in the cell, or 17.6 a nm²", "face": "C54-TiSi₂(111)", "about": "Part of a network of reactions for the thermal atomic layer deposition of TiSi2 on itself. The slab was cut from the crystal at rev-vdW-DF2's lattice (a = 4.805, b = 8.267, c = 8.541 Å), and is 6.9 Å thick, with its lowest 42% of atoms held and Si outermost. In rev-vdW-DF2 it had the lowest surface energy of 26 endings of 9 low-index faces that aren't polar, each in its smallest cell, at chemical potentials midway between those of the film's equilibria with its two neighbouring solids. In rev-vdW-DF2's tests of this slab with Cl, CO and an adatom, a finer k-mesh than the energies' moved an energy of adsorption by up to 0.01 eV (1.1%), a wider cell (where the site was the same) by 0.006 eV (0.5%), and more held layers by 0.04 eV (3.5%), where the percentages are of those energies' mean size. The film is taken to be this form of the crystal, though it may grow in another, or be amorphous.", "method": "Plane-wave PAW DFT in our DFT code. rev-vdW-DF2 made the structures and vibrations, from starts that learned potentials proposed, and r²SCAN+rVV10, optB88-vdW and RPBE are single points on those structures. optB88-vdW is close kin to rev-vdW-DF2, so their agreement shows little. RPBE has no dispersion, so it binds large fragments too weakly, to the slab and to each other. A star marks what is adsorbed. Energies are electronic, with no zero-point energy unless they say so. PET-MAD ran with D3 dispersion. The slab is Ti24Si48, with its lowest 30 atoms held, in a cell of 1.36 nm² by 25 Å, with a dipole correction. Its k-mesh is 2×2 shifted for structures and 3×3 for energies, which are extrapolated from a Gaussian smearing of 0.2 eV. Each energy had a search for lower electronic states. rev-vdW-DF2's also tested for a magnet, and the other methods have spin only where it found one. In a bond or a structure the slab's atoms are marked (s) and the layer's (l), and z is from the slab's highest atom under the layer alone. Atoms count as bonded within 1.22 times the sum of their covalent radii plus 0.1 Å, and hollows of different stacking aren't told apart. Wavenumbers are with the slab held still, so by the reduced mass the stretch of a bond to one of its atoms is too low, by up to about half where that atom is much the lighter. The layer is held still too, so the stretch of a heavy atom's bond to one of its light atoms can be several times too low. The layer serves as the surface. Its atoms stay near their places in the lowest arrangement found in which all touch the slab, and none of the slab's moves by over about 1.8 Å. Each energy is taken against that layer alone. Whatever the equation names is added to the whole layer. Whether such a layer would form, or last at a process's temperature, isn't tested here. Each reactant and product is at its lowest found, in a cell of its own with the whole layer.", "the_layer_alone_in_rev-vdW-DF2": {"copies_by_their_bonds": {"Ti to 2 Si": 6, "Ti to 1 Si": 6, "Ti to 4 Si and 2 Ti": 6, "Ti to 3 Si and 1 Ti": 6}, "contacts_of_bonding_length_between_copies": {"Ti–Ti": 78}, "it_rebuilds_the_face": "It moves atoms of the slab by up to about 0.9 Å."}, "search": "The learned potential PET-MAD began 18 scans and 40 guesses with the bonds half made, and refined the lowest. DFT tried 3 of its lowest paths, and a lower one may exist. Moves between sites are taken to be faster than the step.", "known_errors": ["Against 15 barriers of small molecules on Ru, Rh, Ir and NiAl, derived from measurements (three are those of functionals that match molecular beams, one of them RPBE), the mean absolute error was 0.41 eV (46% of the mean size) in rev-vdW-DF2, 0.50 (55%) in r²SCAN+rVV10, 0.35 (39%) in optB88-vdW and 0.16 (18%) in RPBE. On average rev-vdW-DF2 put the 7 from the gas 0.56 eV (77%) too low, the 5 splittings on the surface 0.29 eV (31%) too low and the 3 recombinations 0.28 eV (22%) too high. In rev-vdW-DF2, 29 differences between them of over 0.2 eV (0.87 on average) were 58% off, and 86% had the right sign. So rev-vdW-DF2 missed our pass mark (0.2 eV and 25%, with differences under 50% off and 85% right in sign). RPBE met it. Trends between faces are barely tested. No measured case had a halogen, a precursor or a large ligand, or was on Mo or a silicide.", "In all 26 whole reactions that were checked against tabulated enthalpies (of metal halides, carbonyls and RuO₄), all four methods put the way from the gaseous precursor to the film too far uphill, by a mean 1.6 to 1.9 eV a molecule (47% to 57% of the mean size). Their spread doesn't show this error, and how it's shared among the steps is unknown.", "That check is of clean faces. Among spectators only two values were checked, water's binding among O on Ru and CO's barrier to burning among O on Rh (with 0.44 of a layer, against the measured 0.5), and the mean absolute error was 0.18 eV (20% of the mean size) in rev-vdW-DF2, 0.33 (37%) in r²SCAN+rVV10, 0.18 (21%) in optB88-vdW and 0.27 (30%) in RPBE. These are too few for a pass.", "A lower arrangement may exist. A fragment that is no step's reactant has seldom had such a start.", "Of 161 random states and tops on covered faces, a search twice as long from another seed found one lower by over 0.1 eV for 29 (18%), by 1.12 eV at most, and only a higher one for 25. It found one for 1 of the 2 that had none.", "In 14 random cases with no spin in the narrower cells, VASP's r²SCAN+rVV10 gave the saddles' heights over their two ends within 0.008 eV of this program's on average (1.0% of their mean size), and 0.04 eV at worst."], "outcome": "The top is a saddle that was converged on DFT's forces, with a negative curvature along its mode. DFT relaxations from its two sides gave the structures before and after it. Those could stop at 0.05 eV/Å, so either may be a shelf and no true minimum.", "top_above_the_reactants_eV": {"covered": {"rev-vdW-DF2": 0.12, "r²SCAN+rVV10": 0.17, "optB88-vdW": 0.1, "RPBE": 0.0, "range": "0.17 eV, of values near zero (0.07 eV without RPBE)"}, "clean": {"rev-vdW-DF2": 0.17, "r²SCAN+rVV10": 0.16, "optB88-vdW": 0.12, "RPBE": 0.58}}, "top_above_the_free_molecule_eV": {"covered": {"rev-vdW-DF2": -4.46, "r²SCAN+rVV10": -4.82, "optB88-vdW": -4.62, "RPBE": -3.26, "range": "1.56 eV, 36% of their mean size (0.36 eV without RPBE)", "signs": "agree"}, "clean": {"rev-vdW-DF2": -0.05, "r²SCAN+rVV10": -0.12, "optB88-vdW": -0.19, "RPBE": 0.68}}, "rise_of_the_top_from_the_clean_face_eV": {"rev-vdW-DF2": -4.41, "r²SCAN+rVV10": -4.7, "optB88-vdW": -4.43, "RPBE": -3.94, "range": "0.76 eV, 17% of their mean size (0.29 eV without RPBE)", "signs": "agree"}, "rates": {"about": "By transition-state theory, at kT/h over the highest in free energy of the top and the two sides, with no tunnelling, diffusion or count of equivalent paths. Where two fragments meet, a constant is per site, and is to be multiplied by both coverages. The adsorbate's atoms vibrate harmonically on a rigid slab, with imaginary modes and those under 50 cm⁻¹ raised to that, which understates the entropy of what is loosely bound. They leave out the layer's own vibrations and the entropy of its arrangements. The products apart have no energy here, so no rise to them is counted.", "°C": [200, 300, 400], "forward": {"rev-vdW-DF2_zero_point_change_to_the_top_eV": -0.01, "rev-vdW-DF2_prefactor_over_the_top_at_300_°C_per_s": "5.3e+12", "log10_rate_constant_per_s": {"rev-vdW-DF2": [11.5, 11.7, 11.9], "r²SCAN+rVV10": [11.0, 11.3, 11.5], "optB88-vdW": [11.7, 11.9, 12.0], "RPBE": [12.8, 12.8, 12.8], "range": [1.8, 1.5, 1.3], "range_without_RPBE": [0.7, 0.6, 0.5]}}, "from_the_gas": {"about": "Of an ideal gas that is trapped at every collision, and then either leaves or takes this step, on 15 sites a nm².", "collisions_per_site_and_s_at_10_Pa": [7300.0, 6600.0, 6100.0], "log10_chance_per_collision": {"rev-vdW-DF2": [0.0, 0.0, 0.0], "r²SCAN+rVV10": [0.0, 0.0, 0.0], "optB88-vdW": [0.0, 0.0, 0.0], "RPBE": [0.0, 0.0, 0.0], "range": [0.0, 0.0, 0.0], "range_without_RPBE": [0.0, 0.0, 0.0]}}}, "in_rev-vdW-DF2": {"apart": {"TiF4*": "Ti to 7 Ti; F to 2 Ti (×2); F to 1 Ti (×2)"}, "along_the_path": {"before": {"eV_against_the_top_on_the_structures_mesh": -0.09, "parting_Ti1–F3_Å": 2.01, "bonded": "Ti to 5 Ti; F to 1 Ti (×4)"}, "top": {"eV_against_the_top_on_the_structures_mesh": 0.0, "parting_Ti1–F3_Å": 2.21, "bonded": "Ti to 5 Ti; F to 1 Ti (×3); F to 2 Ti"}, "after": {"eV_against_the_top_on_the_structures_mesh": -0.07, "parting_Ti1–F3_Å": 3.1, "bonded": "Ti to 6 Ti; F to 1 Ti (×3); F to 2 Ti"}}, "at_the_top": {"bonds_to_the_slab_Å": {"Ti1–Ti(l)": [2.67, 2.85, 3.04, 3.05, 3.28], "F2–Ti(l)": [2.01], "F3–Ti(l)": [2.01, 2.45], "F4–Ti(l)": [1.98], "F5–Ti(l)": [1.99]}, "own_bonds_Å": {"Ti1–F2": 1.99, "Ti1–F3": 2.21, "Ti1–F4": 2.0, "Ti1–F5": 2.01}, "bader_charge_e": -1.83, "bader_charges_e": {"Ti1": 1.23, "F2": -0.75, "F3": -0.8, "F4": -0.76, "F5": -0.77}, "work_function_eV": {"the_layer_alone": 3.52, "with_it": 3.83}, "moment_of_the_cell_μB": {"the_layer_alone": 4.54, "with_it": 2.34}, "wavenumbers_cm-1": "34 105 118 142 151 187 198 223 312 346 358 365 393 421 431", "structure_Å": "Ti1 0.00 0.00 3.55; F2 1.82 0.36 4.26; F3 0.13 2.21 3.51; F4 -0.19 -1.88 4.21; F5 -1.90 0.38 4.09; Ti(l) 0.21 1.76 1.56; Ti(l) 2.78 0.68 2.53; Ti(l) -0.02 -2.86 2.51; Ti(l) -2.99 0.86 2.51; Ti(l) 1.08 -0.82 1.04; Ti(l) -0.22 4.39 2.44"}}, "notes": ["TiF4* is bound differently on the clean face (no bond to the slab), so the two faces' values are of unlike states."], "doubts": ["Some of these results are doubtful; see the notes after them."], "notes_on_the_results": {"doubts": ["TiF4* had the program's warning on its electronic state: changed order.", "On a rigid slab the saddle has no imaginary mode, so its lowest one is left out of the rates."]}, "run_times": ["a search for a fragment's layers with the learned potential PET-MAD (104 atoms): 3,936 s on 16 vCPUs (AMD EPYC).", "anneals by molecular dynamics, and relaxations with a learned potential, and not DFT (96 atoms): 111 s on one shared H100.", "relaxations with a learned potential, and not DFT (96 atoms): 1 s on one shared H100.", "rev-vdW-DF2 relaxation of a slab in our DFT code, 5 runs (96 atoms): 205 to 412 s each on 16 vCPUs (AMD EPYC).", "rev-vdW-DF2 single point on a slab in our DFT code, with a search for lower electronic states, 3 runs (96 atoms): 204 to 1,617 s each on 16 vCPUs (AMD EPYC, Intel Xeon).", "a search for a fragment's poses with the learned potential PET-MAD (101 atoms): 1,052 s on 16 vCPUs (AMD EPYC).", "a search for a step's saddles with the learned potential PET-MAD (101 atoms): 430 s on 16 vCPUs (Intel Xeon).", "rev-vdW-DF2 search for a saddle and its ends in our DFT code, with the learned potential PET-MAD choosing the steps (101 atoms): 2,224 s on 16 vCPUs (AMD EPYC).", "r²SCAN+rVV10 single point on a slab in our DFT code, with a search for lower electronic states (96 atoms): 794 s on 16 vCPUs (Intel Xeon).", "optB88-vdW single point on a slab in our DFT code, with a search for lower electronic states (96 atoms): 272 s on 16 vCPUs (AMD EPYC).", "RPBE single point on a slab in our DFT code, with a search for lower electronic states (96 atoms): 392 s on 16 vCPUs (Intel Xeon).", "rev-vdW-DF2 single point on a slab in our DFT code, with a search for lower electronic states (101 atoms): 697 s on 32 vCPUs (AMD EPYC).", "r²SCAN+rVV10 single point on a slab in our DFT code, with a search for lower electronic states (101 atoms): 649 s on 32 vCPUs (AMD EPYC).", "optB88-vdW single point on a slab in our DFT code, with a search for lower electronic states (101 atoms): 621 s on 32 vCPUs (Intel Xeon).", "RPBE single point on a slab in our DFT code, with a search for lower electronic states (101 atoms): 360 s on 32 vCPUs (AMD EPYC).", "rev-vdW-DF2 force constants of an adsorbate by finite differences in our DFT code (101 atoms): 2,626 s on 16 vCPUs (Intel Xeon)."]}